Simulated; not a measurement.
{"material": "amorphous Sb₂₈Ge₁₉Te₃₂Se₂₁", "family": "infrared chalcogenide glasses", "design": {"base": "Te", "second": "Ge", "second_percent": 19, "third": "Sb", "third_percent": 28, "fourth": "Se", "fourth_percent": 21}, "nominal_atomic_percent": {"Ge": 19.0, "Sb": 28.0, "Se": 21.0, "Te": 32.0}, "method": "One cell of this glass, which learned potentials quenched from the melt and DFT then relaxed. One cell's values scatter about the glass's. The melts were cooled under a load, which was chosen to bring six trial glasses near their measured densities. So fast a quench leaves more disorder than a real glass has, and the composition may really crystallise or unmix. VASP then calculated the cells in r²SCAN+rVV10 at one k-point, without spin. A learned potential proposes how the ions follow a strain or a field, and directions in which it slides are pinned. That can leave one cell's modulus a fifth too high. The moduli are Voigt's averages, an upper bound. Neighbours are counted within 0.4 Å of the sum of their covalent radii but not across four-membered rings, and their means are over the atoms. The mean bond length averages each kind of bond's median. The formation energy is from the elements' crystals and molecules, with no correction. The electrons' responses are plain r²SCAN's. The spectrum is of independent electrons on a finer mesh, with the empty bands raised by HSE06's shift. Tauc's line is fitted where α is 100,000 to 400,000 per cm. The index is at 1550 nm, from that spectrum alone. The index leaves out the defects' absorption, below the Tauc gap or under 0.25 eV in r²SCAN. A nearly gapless cell's index can be a fifth from the others'.", "check_against_measurements": {"summary": "Against measurements on chalcogenide films and glasses, this method's mean error, and its root-mean-square error in a change, were: density 3% low and 4% (32 cases, and 1 with no value); Young's modulus 14% low and 20% (32 cases); index 7% high and 11% (18 cases); dielectric constant κ 4% high and 24% (8 cases, and 2 with no value); Tauc gap 22% low and 29% (27 cases). Over amorphous materials of all sorts, they were 1% high and 2% for 50 bond lengths, and 1% high and 13% for 53 coordination numbers. Between like materials the Tauc gap did no better than predicting no change. There were too few cases to judge dielectric constant κ. No formation energy or thermal conductivity was compared.", "properties": {"density": {"bar": "met", "least_change_taken_as_resolved": "10%"}, "Young's modulus": {"bar": "missed, with an error in a change of 20%, against a bar of 13% and 44% for predicting no change", "least_change_taken_as_resolved": "22%"}, "refractive index": {"bar": "missed, with an error in a change of 11%, against a bar of 3.5% and 22% for predicting no change", "least_change_taken_as_resolved": "13%"}, "mean bond length": {"bar": "missed, with an error in a change of 2.7% among films, against a bar of 2% and 22% for predicting no change", "least_change_taken_as_resolved": "4%"}, "mean coordination number": {"bar": "missed, with an error in a change of 13% (15% among films), against a bar of 10% and 69% for predicting no change", "least_change_taken_as_resolved": "17%"}}, "failed": {"Tauc gap, between like materials": "an error in a change of 29%, against a bar of 9% and 24% for predicting no change"}}, "atoms_in_the_cell": {"Ge": 19, "Sb": 28, "Se": 21, "Te": 32}, "density_g_per_cm3": 5.468, "youngs_modulus_gpa": 22.195, "mean_coordination": 2.8, "mean_bond_length_angstrom": 2.741, "formation_energy_ev_per_atom": -0.03, "refractive_index": 4.727, "tauc_gap_ev": 0.55, "bulk_modulus_gpa": 19.283, "shear_modulus_gpa": 8.483, "hse06_gap_between_levels_at_gamma_ev": 0.586, "failures": ["It gave no response to a field. Its ε∞ was very uneven or far too large, as a level in the gap can make it, and is left out."], "structure_from_the_learned_potential": {"cubic_cell_side_angstrom": 14.634, "positions_angstrom": {"Ge": [[7.709, 2.287, 0.211], [10.917, 7.604, 9.736], [7.45, 10.759, 0.333], [0.81, 7.024, 10.846], [4.784, 5.504, 3.383], [10.792, 9.65, 13.003], [7.398, 1.57, 9.115], [13.387, 10.819, 2.098], [6.266, 4.115, 4.905], [4.439, 0.595, 7.167], [1.83, 13.886, 4.507], [9.086, 13.218, 5.965], [5.665, 9.41, 8.704], [13.329, 1.471, 2.216], [4.467, 9.273, 2.183], [10.164, 4.855, 6.283], [13.902, 10.208, 10.07], [11.594, 2.423, 7.965], [7.481, 14.494, 12.159]], "Sb": [[1.076, 14.137, 8.516], [6.873, 5.816, 7.966], [6.944, 12.82, 2.023], [13.95, 9.628, 5.478], [2.248, 7.603, 7.695], [0.345, 10.608, 12.652], [1.892, 8.5, 2.4], [0.672, 4.412, 1.879], [10.911, 7.759, 3.776], [6.559, 1.794, 3.529], [1.188, 3.004, 6.236], [5.803, 11.46, 11.219], [8.678, 5.341, 1.965], [3.937, 12.187, 13.323], [11.593, 13.351, 8.461], [0.181, 3.527, 10.389], [3.918, 1.155, 11.597], [9.898, 9.645, 6.8], [9.942, 2.263, 11.51], [7.373, 9.741, 5.347], [6.795, 7.041, 14.287], [9.005, 11.935, 8.293], [7.377, 8.092, 11.65], [2.568, 8.688, 12.021], [11.34, 12.081, 0.758], [14.441, 0.782, 13.397], [4.546, 5.284, 13.7], [2.51, 2.143, 1.464]], "Se": [[11.249, 14.171, 6.038], [0.677, 0.2, 1.788], [5.333, 3.773, 7.05], [2.341, 5.666, 9.59], [11.204, 5.85, 2.065], [7.983, 11.59, 12.737], [13.88, 3.26, 3.798], [13.354, 8.434, 2.871], [8.711, 8.184, 8.601], [10.797, 2.716, 5.625], [5.952, 7.566, 2.997], [9.928, 7.354, 12.083], [14.189, 8.028, 9.007], [11.82, 6.567, 5.953], [5.322, 9.519, 14.528], [9.427, 0.251, 9.908], [5.022, 4.097, 1.435], [13.251, 11.81, 4.298], [6.194, 11.274, 7.088], [8.199, 5.696, 5.078], [7.164, 2.411, 11.512]], "Te": [[1.996, 2.83, 13.176], [13.256, 8.631, 13.652], [5.038, 7.604, 6.653], [12.585, 12.905, 13.081], [9.622, 0.621, 13.844], [4.752, 11.675, 3.29], [2.097, 9.786, 5.084], [2.278, 6.777, 14.43], [2.069, 13.59, 11.602], [1.199, 11.112, 1.146], [8.68, 4.628, 13.827], [2.898, 9.926, 9.213], [2.285, 5.738, 4.068], [5.652, 14.03, 9.605], [3.06, 12.908, 6.92], [13.997, 11.629, 7.796], [13.603, 5.553, 11.962], [9.052, 11.617, 3.839], [5.315, 14.624, 14.093], [3.395, 1.524, 4.532], [11.294, 10.328, 10.326], [9.222, 9.001, 1.024], [12.928, 2.896, 0.082], [11.472, 14.305, 2.639], [9.812, 4.407, 8.857], [7.158, 0.352, 5.904], [13.661, 4.279, 7.872], [5.88, 5.967, 10.618], [2.611, 2.038, 8.735], [13.098, 1.303, 10.905], [9.174, 2.579, 2.543], [14.475, 0.526, 6.057]]}}, "structure_relaxed_by_dft": {"cubic_cell_side_angstrom": 14.733, "positions_angstrom": {"Ge": [[7.727, 2.252, 0.169], [10.985, 7.671, 9.917], [7.429, 10.731, 0.315], [0.748, 7.137, 10.967], [4.869, 5.538, 3.449], [10.812, 9.772, 13.02], [7.498, 1.644, 9.057], [13.441, 10.77, 2.237], [6.344, 4.192, 5.033], [4.546, 0.699, 7.207], [1.668, 14.183, 4.603], [9.151, 13.277, 5.899], [5.749, 9.713, 8.83], [13.382, 1.099, 1.785], [4.522, 9.238, 2.299], [10.215, 4.956, 6.401], [14.022, 10.5, 10.262], [11.762, 2.603, 8.07], [7.392, 14.45, 12.195]], "Sb": [[1.115, 14.492, 8.62], [6.971, 5.963, 8.168], [6.943, 12.863, 1.919], [14.038, 9.801, 5.694], [2.325, 7.9, 7.887], [0.421, 10.693, 13.131], [1.952, 8.428, 2.652], [0.344, 4.087, 1.708], [11.008, 7.804, 3.799], [6.542, 1.849, 3.62], [1.201, 3.25, 6.249], [5.625, 10.98, 11.599], [8.765, 5.279, 1.998], [3.94, 12.23, 13.633], [11.686, 13.543, 8.388], [0.227, 3.641, 10.384], [3.947, 1.148, 11.382], [9.951, 9.689, 6.847], [9.91, 2.189, 11.613], [7.393, 9.795, 5.445], [6.728, 7.101, 14.394], [9.132, 12.017, 8.297], [7.264, 8.187, 11.738], [2.57, 8.542, 12.379], [11.499, 11.865, 0.606], [0.117, 0.773, 13.114], [4.452, 5.285, 13.914], [2.495, 2.062, 1.372]], "Se": [[11.304, 14.308, 5.946], [0.801, 0.037, 1.341], [5.485, 3.899, 7.208], [2.297, 5.836, 9.617], [11.274, 5.841, 2.134], [7.942, 11.551, 12.832], [13.768, 2.692, 3.517], [13.473, 8.409, 3.007], [8.788, 8.319, 8.761], [10.782, 2.799, 5.779], [6.051, 7.614, 3.144], [9.998, 7.473, 12.228], [14.385, 8.314, 9.15], [11.933, 6.598, 5.952], [5.258, 9.464, 14.697], [9.519, 0.26, 9.906], [5.126, 4.089, 1.51], [13.247, 11.887, 4.352], [6.301, 11.483, 7.11], [8.257, 5.805, 5.218], [7.243, 2.349, 11.589]], "Te": [[2.143, 2.951, 13.013], [13.268, 8.682, 13.667], [5.134, 7.786, 6.86], [12.915, 13.057, 13.252], [9.568, 0.442, 13.854], [4.779, 11.692, 3.297], [2.096, 9.967, 5.162], [2.11, 6.706, 14.634], [2.306, 13.597, 11.673], [1.167, 11.117, 1.29], [8.707, 4.646, 13.972], [3.057, 10.164, 9.511], [2.376, 5.758, 4.055], [5.764, 14.247, 9.381], [3.013, 13.205, 6.848], [14.117, 11.853, 7.874], [13.58, 5.607, 11.916], [9.088, 11.574, 3.862], [5.489, 14.471, 14.358], [3.251, 1.669, 4.269], [11.344, 10.521, 10.37], [9.206, 9.012, 1.014], [13.131, 2.818, 14.518], [11.518, 14.107, 2.409], [9.993, 4.636, 9.008], [7.179, 0.332, 5.921], [13.804, 4.481, 7.884], [5.811, 5.989, 10.741], [2.681, 2.223, 8.771], [13.379, 1.289, 10.642], [9.18, 2.496, 2.568], [14.516, 0.818, 6.302]]}}, "run_times": ["melt and quench on a learned NEP in LAMMPS, and an anneal on PET-MAD-S 1.6, 6 runs (100 atoms): 670 to 1,170 s each on 4 vCPUs (AMD EPYC, Intel Xeon).", "r²SCAN+rVV10 relaxation in VASP, 5 runs (100 atoms): 523 to 1,637 s each on 16 vCPUs (AMD EPYC, Intel Xeon).", "r²SCAN response to a field in VASP, with no result, 2 runs: 61 to 3,696 s each on 16 vCPUs (Intel Xeon).", "r²SCAN+rVV10 elastic constants in VASP, 5 runs (100 atoms): 773 to 1,243 s each on 16 vCPUs (AMD EPYC, Intel Xeon).", "HSE06 levels in VASP, 4 runs (100 atoms): 198 to 310 s each on 16 vCPUs (AMD EPYC).", "r²SCAN optical spectrum in VASP, 4 runs (100 atoms): 373 to 736 s each on 16 vCPUs (AMD EPYC, Intel Xeon).", "r²SCAN response to a field in VASP, 2 runs (100 atoms): 4,922 to 13,559 s each on 16 vCPUs (AMD EPYC, Intel Xeon).", "r²SCAN+rVV10 force constants in VASP, 2 runs (100 atoms): 452 to 760 s each on 16 vCPUs (AMD EPYC)."]}